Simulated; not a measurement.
{"formula": "ScZrRu", "space_group": "Ima2", "property": "Mössbauer parameters", "of": {"nucleus": "99Ru"}, "method": {"name": "r²SCAN", "program": "dft", "known_error": "In our tests its isomer shifts missed 11 measured ones by 0.06 mm/s on average, of a range of 1.9."}, "notes": ["The parameters are for atoms at rest. Velocities are for the γ ray of 89.4 keV. The coupling is eQVzz, for the excited level's tabulated quadrupole moment Q of +231 mb (Stone, IAEA, INDC(NDS)-0833, 2021).", "The isomer shift is against Ru metal, from the density at the nucleus by a straight line that is fitted to the measured shifts of 11 sites. Four of those are complex ions, which we calculated in salts of our own choice. We haven't compared this nucleus's calculated couplings with measured ones."], "structure": {"cell": {"a": 5.97, "b": 6.371, "c": 6.305}, "sites": [["Sc", "4b", 0.25, 0.1745, 0], ["Zr", "4b", 0.25, 0.6848, 0.1451], ["Ru", "4a", 0, 0, 0.338]], "relaxed_in": "r²SCAN", "starting_structure": "a calculated one from the Alexandria database"}, "values": {"sites": {"Ru": {"isomer_shift_mm_per_s": 0.28, "quadrupole_coupling_mm_per_s": -1.27, "Vzz_1e21_V_per_m2": -16.4, "asymmetry": 0.04, "Vzz_axis": "towards a neighbouring Ru"}}}, "ground_state": {"method": "r²SCAN", "program": "dft", "energy_above_hull_meV_per_atom": 97, "magnetic_order": "none"}, "notes_on_the_results": {"notes": ["By Löwdin's projections, Ru's d orbitals hold 7.56 electrons, and dxy + dx²−y² − (dxz + dyz)/2 − dz² is +0.02, with z along the axis of Vzz. These counts move charge from anions to cations, so they compare only between sites with like neighbours, and to about 0.03 electron. A positive imbalance makes Vzz more positive, but uneven p orbitals, which aren't counted, often outweigh it."]}, "run_times": {"this_property": ["r²SCAN single point with electric field gradients, 2 runs (6 atoms): 16 s (12×12×12 k-mesh) and 34 s (15×15×15 k-mesh) on 16 vCPUs (Intel Xeon).", "r²SCAN single point (6 atoms, 9×9×9 k-mesh): 45 s on 4 vCPUs (Intel Xeon).", "Together these used 16 vCPU-minutes."]}}